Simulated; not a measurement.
{"series": "W on Sr's site in different crystals", "what_changes": "the host, in order of its band gap", "about": "These values are gathered from the members' own records, and the series may have further members that aren't given here. A pair of members is compared in the methods that have both. The methods disagree on it if two put it in opposite orders, each by more than any stated margin, and it's otherwise too close to tell if one is within that margin. Signs are counted likewise. A percentage is null where the mean size is within the margin. Agreement between methods doesn't show that they're right.", "quantities": [{"quantity": "formation energy from the elements at 0 K, with the Fermi level in mid-gap, in eV", "methods_and_checks": ["The guest comes from its element at 0 K, and any atom that it replaces returns to its own, so no compound limits their chemical potentials. The Fermi level is in the middle of HSE06's gap, and each method has its own lowest charge there. The elements have r²SCAN's structures and magnetic orders in each method, but for weak moments and moves worth under 0.05 eV, and any change that r²SCAN found in a larger supercell is added in each. Unless it's noted otherwise, the r²SCAN and rev-vdW-DF2 values are VASP's, shifted by our DFT code's difference from it on single points in r²SCAN. The HSE06 value comes from the same code and supercells as its levels, with no dispersion forces. The rev-vdW-DF2 value comes from single points in VASP on r²SCAN's structures and spins, at each charge within 0.5 eV of the lowest in r²SCAN. HSE06's and rev-vdW-DF2's formation energies haven't been checked against measurements."], "members": [{"member": "SrTiO3 (Pm-3m)", "note": "HSE06's value rests on elemental W, and a hybrid is poorly suited to a metal with partly filled d bands. The shift of VASP's values is 0.51 eV downwards. The host is probably unstable at 0 K.", "r²SCAN": 1.7, "HSE06": 1.51, "rev-vdW-DF2": 1.78}, {"member": "SrBi2Ta2O9 (Cmc2_1)", "note": "HSE06's value rests on elemental W, and a hybrid is poorly suited to a metal with partly filled d bands. The shift of VASP's values is 0.39 eV downwards.", "r²SCAN": 2.78, "HSE06": 2.86, "rev-vdW-DF2": 2.83}], "agreement": {"margin": 0.1, "all methods": {"on_each_member's_sign": {"agree": 2, "disagree": 0}, "on_each_pair's_order": {"agree": 1, "disagree": 0}}, "HSE06 against r²SCAN": {"on_each_member's_sign": {"agree": 2, "disagree": 0}, "on_each_pair's_order": {"agree": 1, "disagree": 0}, "mean_difference": -0.055, "mean_absolute_difference_as_percent_of_the_mean_size": 6.0, "mean_absolute_difference_in_changes_between_members_as_percent_of_their_mean_size": 25.0}, "rev-vdW-DF2 against r²SCAN": {"on_each_member's_sign": {"agree": 2, "disagree": 0}, "on_each_pair's_order": {"agree": 1, "disagree": 0}, "mean_difference": 0.065, "mean_absolute_difference_as_percent_of_the_mean_size": 2.9, "mean_absolute_difference_in_changes_between_members_as_percent_of_their_mean_size": 2.8}}}]}